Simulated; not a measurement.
{"formula": "Fe(C6H4O2N)2·4H2O", "space_group": "C2/m", "property": "a calculation that gave no result", "of": {"calculation": "an absorption spectrum", "settings": {"gap": "HSE06", "wavelength": 589, "thickness": 500}}, "method": {"name": "an absorption spectrum, for the crystal as relaxed in r²SCAN+rVV10", "program": "dft"}, "notes": ["The remaining notes are on the crystal's structure and ground state.", "Without a U, the gap in r²SCAN+rVV10 of a compound with moments on an open d shell can be several times too narrow.", "r²SCAN+rVV10 can choose the wrong magnetic order, or give one to a crystal that really has none."], "caution": "The crystal's structure or ground state is in some doubt; see the notes after the results.", "structure": {"cell": {"a": 13.939, "b": 6.61, "c": 8.437, "beta": 117.49}, "sites": [["N", "4i", 0.1492, 0, 0.2395], ["H", "4i", 0.07, 0, 0.3959], ["H", "4i", 0.2451, 0, 0.111], ["H", "4i", 0.4154, 0, 0.6861], ["H", "4i", 0.418, 0, 0.3873], ["H", "8j", 0.0985, 0.1625, 0.827], ["H", "8j", 0.1095, 0.3194, 0.9781], ["Fe", "2a", 0, 0, 0], ["C", "4i", 0.1482, 0, 0.3973], ["C", "4i", 0.2313, 0, 0.7287], ["C", "4i", 0.2417, 0, 0.5601], ["C", "4i", 0.2462, 0, 0.2407], ["C", "4i", 0.3417, 0, 0.5605], ["C", "4i", 0.3431, 0, 0.3967], ["O", "4i", 0.1365, 0, 0.712], ["O", "4i", 0.3163, 0, 0.876], ["O", "8j", 0.06, 0.224, 0.888]], "relaxed_in": "r²SCAN+rVV10", "starting_structure": "a measured one from the Crystallography Open Database"}, "ground_state": {"method": "r²SCAN+rVV10", "program": "dft", "energy_above_hull_meV_per_atom": 152, "magnetic_order": "antiferromagnetic", "kind_of_order_is_decided_in_this_method": false}, "notes_on_the_results": {"notes": ["The electrons settled in another state when the spectrum was calculated.", "The remaining notes are on the crystal's structure and ground state.", "Its volume ends 7% smaller than in the measured structure from which it began. The calculation leaves out thermal and zero-point expansion.", "The magnetic order is undecided, since the lowest states are too close to rank with confidence.", "The gap depends on the order: in r²SCAN+rVV10 and on the same k-points, another state, with a net moment of 4.0 μB per formula unit, has a gap that is 0.10 eV narrower."]}, "run_times": {"this_calculation": ["r²SCAN+rVV10 single point with independent-particle optics (78 atoms, 64 k-points, 324 bands, k·p interpolation between the k-points, spin-polarised): 2.6 min on 16 vCPUs (AMD EPYC).", "r²SCAN+rVV10 single point with independent-particle optics (78 atoms, 64 k-points, 1 k-point for the optics, 102 empty bands, spin-polarised): 2.4 min on 16 vCPUs (AMD EPYC).", "Together these used 79 vCPU-minutes."]}}